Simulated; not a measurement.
{"formula": "Zr6CoIn2", "space_group": "P-62m", "property": "electron–phonon coupling and superconductivity", "method": {"name": "An attempt at harmonic phonons and their coupling to the electrons by linear response in r²SCAN, without spin–orbit coupling, and then at the isotropic Eliashberg equations, with an assumed μ* of 0.13, the conventional value (arXiv:cond-mat/9604124), which we take at the phonons' root mean square energy", "program": "dft", "known_error": "In our tests on 39 superconductors it gave 0.3 to 5.5 times the measured transition temperature, and typically 1.3 times, on 20 its λ was typically 1.5 times the value inferred from experiment, and a few metals that hardly superconduct, or don't, got transitions of up to 12 K."}, "notes": ["The DFT code relaxed the crystal again in r²SCAN, where its volume is the same. Linear response gave its harmonic phonons and their coupling to the electrons, on a mesh that stands for a supercell 14 Å wide. The electrons' smearing of 0.4 eV, with which the phonons were calculated, can hide a weak charge-density wave. For the sums over the Fermi surface, the phonons and their coupling were interpolated onto a much denser mesh.", "The remaining notes are on the crystal's structure and ground state.", "r²SCAN puts the magnetic metals Cr, Fe and Co too low in energy beside many of their compounds, so one that has been made can seem unstable, most of all where that element is among its competing phases."], "caution": "Some of these results are doubtful; see the notes after them.", "structure": {"cell": {"a": 8.125, "c": 3.394}, "sites": [["Zr", "3f", 0.3899, 0, 0], ["Zr", "3g", 0.7607, 0, 0.5], ["Co", "1a", 0, 0, 0], ["In", "2d", "1/3", "2/3", 0.5]], "relaxed_in": "r²SCAN", "starting_structure": "a calculated one from the Materials Cloud three-dimensional crystals database, as copied in the data set Massive Atomic Diversity"}, "values": {"electron_phonon_coupling_lambda": null, "superconducting_temperature_K": null}, "ground_state": {"method": "r²SCAN", "program": "dft", "energy_above_hull_meV_per_atom": 23, "magnetic_order": "ferromagnetic", "kind_of_order_is_decided_in_this_method": false}, "notes_on_the_results": {"notes": ["No value is given. The ground state has moments, which a run in PBEsol didn't keep, and this calculation is of the crystal without them.", "The run's numbers follow all the same. They may be far off.", "Coupling: λ = 1.08, with 1.41 states per eV per atom at r²SCAN's Fermi level. The density of states is averaged over much less than 0.1 eV, and a mean over that range differs from it. The phonons that couple have a logarithmic mean of 10.8 meV and a root mean square of 13.5 meV, so λ⟨ω²⟩ = 197 meV². That product goes inversely as the mass of the atoms that move, so it weighs light atoms most, and compares the strength of scattering only between crystals of like masses. The highest phonon is 27.8 meV.", "Phonons under 10.8 meV give half of λ. By wavevector, the 33% of the zone that couples most strongly gives half. The three lowest of the 27 branches give 36%. By the atoms that move, Zr gives 0.70, Co gives 0.10 and In gives 0.28.", "Transition: the isotropic Eliashberg equations give 8.3 K with an assumed repulsion of μ* = 0.13 at the phonons' root mean square energy, 9.9 K with 0.10 and 6.9 K with 0.16. McMillan's formula gives 8.5 K, and Allen and Dynes's 9.0 K.", "The anisotropic equations, which let the gap vary over the Fermi surface as it can in a clean crystal, and follow the density of states away from the Fermi level, give 9.5 K. At a quarter of that temperature, the middle 90% of the states at the Fermi level have gaps of 1.01 to 2.01 meV, a spread of 67% of their mean.", "The coupling makes the electrons 1 + λ = 2.08 times as heavy, and with that their heat capacity over the temperature is γ = 62.09 mJ/(mol K²) per formula unit. The bands alone give a plasma energy of E = 3.3 eV and a Fermi speed of v = 0.26 × 10⁶ m/s, in the mean over directions. Without defects, the London penetration depth is then ħc√(1 + λ)/E = 85 nm. Mitrović's fit gives a superconducting gap of Δ = 1.41 meV for the isotropic transition, and so a coherence length of ħv/(πΔ(1 + λ)) = 18.3 nm.", "With an eighth of the points on the mesh for the Fermi surface, λ comes out 3% higher, and the transition 0.4 K higher. The full mesh's density of states is within 3% of the converged one. The phonons' own mesh wasn't refined.", "The Fermi level lies on a narrow peak, where the density of states is 27% above its mean over about 0.2 eV either way. The smeared phonons don't feel that peak, and scattering would wash it out, so λ may be too high. Spin fluctuations are left out, and if they are strong here they would lower the transition, or remove it.", "The remaining notes are on the crystal's structure and ground state.", "The magnetic order is undecided, since a rougher run with opposed spins, which are slight within the atomic spheres, ended near or below parallel spins and wasn't followed up. DFT often gives a metal weak moments that the real one lacks, so this one's may not be real."]}, "run_times": {"this_property": ["r²SCAN single point, 2 runs (9 atoms): 13 s (63 k-points) and 36 s (540 k-points) on 4 vCPUs (Intel Xeon).", "r²SCAN relaxation (9 atoms, 275 k-points, 4 steps): 40 s on 4 vCPUs (Intel Xeon).", "r²SCAN DFPT electron–phonon coupling with its ground state, Boltzmann resistivity and Eliashberg equations (9 atoms, 128 k-points, 16-point q-mesh, 3,456-point fine k- and q-mesh): 10 min on 60 vCPUs (Intel Xeon).", "Together these used 10 vCPU-hours."]}}